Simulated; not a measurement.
{"formula": "ZrGeO4", "space_group": "I4_1/a", "property": "the elastic constants, and the bulk, shear and Young's moduli", "method": {"name": "small strains, starting from the crystal as relaxed in revPBE", "program": "our DFT code", "run_in": "revPBE", "as_run": ["Our DFT code strained the relaxed crystal, in revPBE."], "in_general": "The cell is strained slightly along each independent direction, its atoms are relaxed, and the elastic constants are read from the stresses, in the ground state's own method and magnetic order. The moduli are Hill's means for a dense polycrystal at 0 K. They say how a perfect crystal gives at first, and nothing of when it yields or breaks. Our DFT code, VASP or ABINIT gives the forces and stresses, and our own scripts fit the constants to them. Outside our DFT code they also relax the atoms, and they correct VASP's stress for its cutoff."}, "notes": ["Our DFT code strained the relaxed crystal, in revPBE."], "structure": {"origin_choice": 2, "cell": {"a": 4.933, "c": 10.791}, "sites": [["Zr", "4a", 0, 0.25, 0.125], ["Ge", "4b", 0, 0.25, 0.625], ["O", "16f", 0.1749, 0.0178, 0.2941]], "relaxed_in": "revPBE", "starting_structure": "a measured one from the Crystallography Open Database"}, "values": {"bulk_modulus_in_GPa": 189, "shear_modulus_in_GPa": 78, "Young's_modulus_in_GPa": 205}, "notes_on_the_results": {"notes": ["Elastic constants in GPa (atoms relaxed under strains of about 1%, x along a and y in the plane of a and b): C₁₁ = 366, C₁₂ = 154, C₁₃ = 114, C₃₃ = 248, C₄₄ = 58.0, C₆₆ = 89.9, C₁₆ = 18.5.", "A polycrystal, by Hill's mean: bulk modulus 189 GPa, shear modulus 77.8 GPa, Young's modulus 205 GPa, Poisson's ratio 0.32."]}, "run_times": {"this_calculation": ["Our DFT code, revPBE relaxation in a fixed cell for the elastic constants, 3 runs (12 atoms, 144 k-points): from 11 s (1 step) to 33 s (4 steps) on 4 vCPUs (Intel Xeon), summing to 77 s.", "Our DFT code, revPBE relaxation in a fixed cell for the elastic constants, 2 runs (12 atoms, 144 k-points, 5 steps): 18 to 27 s each on 16 vCPUs (Intel Xeon).", "Together these used 17 vCPU-minutes."]}}